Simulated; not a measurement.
{"material": "amorphous Ge₃₁S₃₆Te₃₃", "nominal_atomic_percent": {"Ge": 31.0, "S": 36.0, "Te": 33.0}, "how_its_cells_were_made": "A learned potential (a NEP) cooled 6 melts of about 100 atoms (starting temperature 1200 K) at 0.7 K/ps, under 0.3 GPa, and another, PET-MAD, annealed them. VASP, in r²SCAN+rVV10 without spin, then relaxed each glass's atoms and volume at 0 K. The melts were cooled under a load, which was chosen to bring six trial glasses near their measured densities. So fast a quench leaves more disorder than a real glass has, and the composition may really crystallise or unmix.", "cell": "Number 1 of 6. One cell's values scatter about the glass's.", "atoms_in_the_cell": {"Ge": 31, "S": 36, "Te": 33}, "structure": {"method": "A learned potential's quench, last relaxed in r²SCAN+rVV10 by our DFT code.", "cubic_cell_side_angstrom": 14.535, "positions_angstrom": {"Ge": [[6.47, 4.82, 11.64], [14.08, 13.94, 12.2], [10.21, 14.21, 13.45], [12.12, 4.61, 1.22], [13.15, 5.19, 7.34], [9.06, 11.92, 9.05], [10.29, 7.76, 14.28], [7.84, 11.07, 12.4], [7.71, 9.72, 1.71], [5.47, 3.86, 6.13], [5.38, 12.49, 2.91], [1.05, 11.57, 14.41], [12.59, 13.31, 4.66], [1.81, 6.74, 12.25], [8.34, 0.58, 10.77], [6.06, 2.22, 9.38], [2.38, 10.61, 7.71], [3.54, 6.59, 4.95], [0.43, 0.97, 7.68], [2.01, 9.91, 11.1], [7.63, 5.55, 8.52], [6.75, 14.12, 6.43], [11.15, 1.31, 1.78], [2.24, 13.26, 10.01], [13.11, 2.98, 4.39], [9.44, 11.53, 5.71], [0.25, 4.88, 10.14], [6.9, 7.25, 13.89], [9.12, 6.87, 11.25], [0.9, 7.94, 6.2], [12.56, 2.16, 13.46]], "S": [[3.65, 4.24, 4.92], [7.47, 8.24, 11.97], [3.35, 11.68, 11.26], [10.45, 1.79, 12.76], [9.26, 7.03, 9.04], [2.72, 12.8, 7.84], [5.85, 5.92, 9.82], [8.86, 13.66, 5.51], [9.41, 10.58, 10.79], [5.06, 13.33, 4.89], [0.01, 6.99, 10.9], [7.41, 11.91, 2.11], [8.7, 4.78, 11.86], [13.11, 1.05, 0.78], [1.14, 13.71, 13.74], [11.93, 4.45, 5.63], [10.48, 10.96, 7.62], [5.71, 2.77, 11.55], [14.06, 1.62, 11.92], [11.06, 7.41, 12.2], [13.82, 4.04, 2.55], [8.66, 6.41, 0.43], [3.38, 8.19, 11.46], [8.18, 13.57, 12.75], [1.18, 6.72, 4.41], [9.89, 14.14, 1.16], [6.29, 0.06, 9.71], [4.48, 2.84, 7.91], [10.27, 3.4, 1.62], [12.78, 4.37, 13.64], [1.28, 10.13, 5.81], [5.45, 5.63, 13.46], [5.93, 8.74, 0.68], [0.89, 9.87, 9.18], [0.02, 12.89, 10.29], [9.79, 13.97, 9.37]], "Te": [[3.13, 1.16, 2.43], [1.23, 7.03, 0.25], [8.67, 8.36, 3.62], [6.06, 3.61, 2.4], [6.7, 6.22, 6.23], [12.36, 1.38, 8.16], [14.5, 9.88, 12.74], [0.29, 13.43, 3.34], [13.11, 13.36, 7.23], [13.08, 7.76, 7.26], [9.65, 10.31, 14.52], [11.94, 12.54, 12.53], [8.38, 3.06, 8.46], [12.02, 7.19, 1.58], [11.17, 1.13, 4.38], [4.55, 9.23, 7.83], [3.55, 10.91, 14.53], [1.03, 4.27, 7.66], [6.65, 11.8, 8.03], [2.18, 2.65, 0.29], [7.04, 1.83, 0.71], [12.23, 4.27, 9.65], [3.56, 10.68, 2.72], [2.75, 1.13, 10.35], [2.89, 6.97, 7.71], [7.03, 2.32, 4.72], [4.92, 14.34, 0.86], [11.25, 11.21, 3.88], [0.74, 1.78, 4.98], [2.2, 4.21, 11.74], [7.39, 9.94, 5.63], [14.24, 11.01, 1.99], [2.93, 5.16, 1.3]]}}, "density": {"method": "The volume that VASP's r²SCAN+rVV10 gave after the learned potential's quench.", "known_error": "It was about 4% under the measured density in 32 chalcogenide glasses and films.", "g_per_cm3": 4.12}, "thermal_conductivity": {"method": "Calculated by the harmonic theory of Allen and Feldman, in r²SCAN+rVV10 without spin, by our plane-wave PAW DFT code. That relaxed the cell's atoms again at its volume, to 0.003 eV/Å, and found its force constants by perturbation theory, at 300 eV and Γ. They were interpolated to 4×4×4 wavevectors, with the long-ranged forces of the Born charges. A mode's diffusivity sums its couplings to the others by the heat flux, and we gave that sum's delta function a Gaussian's standard deviation of 0.46 meV, which is four spacings of the lower half of the modes. The modes have Bose–Einstein statistics, and the structure is frozen at every temperature. Anharmonicity, the long free paths of sound waves, any electrons' heat and a film's interfaces are left out.", "known_error": "It usually reads low, and it failed its check on changes. For about 35 chalcogenide glasses and films at room temperature, it gave a median of about 0.75 of the measured value, and 0.6 to 1.15 for eight in ten. Most bulk selenides read about 0.7, as did Ge₂Sb₂Te₅, the best-measured film, while one laboratory's films and two Te-rich glasses mostly read high. It followed the changes among bulk Ge–Ga–Se glasses, but among like tellurides it did worse than assuming none. Other temperatures are unchecked, and many such glasses soften or crystallise below 600 K.", "at_300_k_w_per_m_k": 0.135, "along_x_y_and_z_at_300_k_w_per_m_k": [0.1, 0.154, 0.152], "by_temperature_w_per_m_k": {"100 K": 0.118, "150 K": 0.127, "200 K": 0.131, "250 K": 0.134, "300 K": 0.135, "400 K": 0.137, "500 K": 0.138, "600 K": 0.138}}, "dielectric_response": {"method": "Perturbation theory in r²SCAN+rVV10 by our DFT code, on one shifted k-point, with the ions' part from the harmonic modes at Γ. One soft mode can dominate that part in a cell.", "known_error": "These weren't checked against measurements, and defect levels in a quenched cell's gap can inflate them. In 99 chalcogenide cells the electronic constant was a median 6% above that of a method in VASP, and the static one 9%. In this cell, the program warned that the k-points may be too few for this response.", "electronic_dielectric_constant": 8.04, "static_dielectric_constant": 12.3, "mean_born_charges_e": {"Ge": 2.45, "S": -1.66, "Te": -0.49}}, "run_times": ["r²SCAN+rVV10 relaxation, perturbation theory with a field and Allen–Feldman sums in our DFT code (100 atoms): 849 s on 16 vCPUs (AMD EPYC)."]}